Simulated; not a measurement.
{"property": "formation energy and charge levels of a defect in a 2D semiconductor or insulator", "host": "monolayer ZrSe₂ (1T)", "formula": "ZrSe2", "defect": "an adatom of Pd", "symbol": "Pd_ad", "series": ["Adatoms on monolayer ZrSe₂, with what is put in changing", "Monolayers with Pd as an adatom, with the host changing"], "method": "Plane-wave PAW DFT in our DFT code, on a free-standing monolayer that repeats only in its plane, with no symmetry and no vibrations. r²SCAN+rVV10 made 91 rough relaxations in a cell of 36 sites at one k-point, from different sites, remade bonds, random moves and net spins, and from the lowest neutral shapes among 120 relaxations in the learned potential PET-MAD and in another. r²SCAN+rVV10 relaxed the lowest few at each charge in the main cell of 108 sites at Γ, and HSE06, which has no dispersion here, relaxed the lowest few of those, and each charge's shape at the next. r²SCAN+rVV10 also tried HSE06's lowest. rev-vdW-DF2 relaxed only r²SCAN+rVV10's lowest, or failing that HSE06's. Each of these three functionals has its own lattice, which is held. Forces were brought under 0.025 eV/Å. The charges from −2 to +2 were tried. The screened hybrid is a single point on HSE06's structure. It is r²SCAN with a share of exact exchange that follows the sheet's calculated screening, from 7% at short range to 100% at long range. Spin–orbit coupling is only in the values that name it, which are single points with any moment along the normal. Each listed charge's lowest state in the main cell was tested by our DFT code's search for lower electronic states. A charged cell is corrected to a lone defect by our own form of the dielectric-slab correction (after Komsa and others, Phys. Rev. X 4, 031044), with r²SCAN+rVV10's static polarisabilities and the far atoms' potentials.", "lab_check_and_known_error": "This kind missed its lab check for levels, sites and ionisation energies, and passed it for the type of doping. The levels were measured by tunnelling in Mo and W dichalcogenides on substrates, while these sheets are free, and are themselves uncertain by 0.1 to 0.35 eV. With spin–orbit shifts added, HSE06's one-electron levels missed 21 measured depths by 0.30 eV on average (14% of the gap, against a mark of 10%), mostly by being shallower, and ordered 87% of clearly different pairs rightly. Its charge transition levels missed 12 by 0.29 eV (15%), the screened hybrid's by 0.27 (14%), and both ordered only 55% rightly. HSE06 had the measured type of doping in 24 of 26 cases, and the site, shape or spin in 10 of 14, some of them measured on thicker crystals, and two hosts' ionisation energies missed by 3% on average. Before doubtful measurements were set aside those were 25 of 29, 10 of 15 and, for three hosts, 6%. No formation energy was checked against a measurement. In r²SCAN+rVV10, and mostly in Mo and W dichalcogenides, a cell about twice as large moved formation energies and levels by 0.02 eV on average (under 1% of the mean energy or gap), though a shallow carrier's can move by 0.2. In that functional VASP repeated 49 formation energies to 0.02 eV on average (0.7% of their mean size), and 99 levels to under 0.01 eV (0.3% of the gap). In 59 cases from across this kind, a search with three times the starts found an HSE06 state that was over 0.1 eV lower (4% of a typical gap) at 10 of 195 charges, by up to 0.85 eV, though at none in a Mo or W dichalcogenide.", "definitions": "A defect counts as named while its guests stay near their sites and no other atom leaves its own by most of a bond. Other defects of the same atoms, such as swaps, weren't searched in full. Charge transition levels are thermodynamic, between the lowest shapes and spins found at each charge, and include the weakly screened energy of charging a sheet in vacuum. Of the band gaps, only the screened hybrid's and G₀W₀'s have that energy too, so a level just beyond another method's edge (a negative depth) can be inside a free sheet's gap. The screened hybrid's depths can be a few tenths of an eV too large, as its gap is mostly wider than G₀W₀'s and lacks spin–orbit coupling. A substrate or a dielectric would narrow the gap, and make donors and acceptors shallower. A carrier spreads over the cell if its mean weight on the outer half of the atoms is over 60% of that on all. A charge that is only such a carrier isn't counted, and a method that doesn't hold a charge has no value for its levels. A defect that is positive at mid-gap acts as a donor, and one that is negative as an acceptor, while a neutral one may still be a deep trap. There two charges are given where a level lies within 0.1 eV, and a neutral defect's spread carrier counts as given up. The screening length is 2π times the in-plane polarisability. One-electron levels are Kohn–Sham eigenvalues above that method's valence band, aligned by the far atoms with no charge correction. They're among the ten bands on either side of the last filled one, less those that spread over the cell. Without spin or spin–orbit coupling each holds two electrons. HSE06's solid reservoirs have r²SCAN+rVV10's cells, which are scaled to its own minimum unless they hold layers, chains or molecules. In a limit that is rich in one of the host's elements, the monolayer sets the other's, and no further compound is considered. A method in which the monolayer is unstable against its elements has no such limits. Heights count from the bent sheet, and nearest atoms are in Å from the defect's middle, with z along the normal. Moments are Hirshfeld's. A small v is a vacancy.", "notes": ["HSE06 suits metals poorly, so its formation energies that rest on metallic Pd are less sure, though the levels don't rest on that. In HSE06, r²SCAN+rVV10 and rev-vdW-DF2 that metal has a cohesion of about 3.0, 4.4 and 4.0 eV an atom.", "Pd_ad(+2) is counted, in r²SCAN+rVV10 and the runs that start from it, with a net spin of 0 μB and another shape. There: One Pd lies 0.24 Å beyond the sheet's outer plane of atoms, in a hollow, with 3 Se at 2.37, 2.46 and 2.55 Å and 3 Zr at 2.79, 2.89 and 3.07 Å. Of the host's atoms, these have drawn together: Se–Se from 3.79 to 2.52 Å. Of the host's atoms, these have drawn apart: Se–Zr from 2.69 to 3.49 Å and Se–Zr from 2.69 to 3.77 Å. The sheet bends by 0.2 Å across the cell.", "Pd_ad(+2) has opposed moments in HSE06, which favours them, so it may be a broken-symmetry stand-in for the true spin state. Its largest moment is 0.7 μB there, and 0.0 in r²SCAN+rVV10.", "Pd_ad(+2) ended with other moments in the screened hybrid than it started with.", "At the charge -1, HSE06 didn't hold a further electron at the defect.", "At the charge -2, r²SCAN+rVV10 didn't hold a further electron at the defect."], "host_values": {"lattice_constants_Å": {"HSE06": [3.792], "r²SCAN+rVV10": [3.793], "rev-vdW-DF2": [3.777]}, "bonds_in_HSE06_Å": {"Zr–Se": [2.69]}, "band_gap_eV": {"HSE06": 1.21, "screened hybrid": 1.82, "r²SCAN+rVV10": 0.84, "rev-vdW-DF2": 0.46, "r²SCAN+rVV10 with spin–orbit coupling": 0.69, "G₀W₀ from r²SCAN, on HSE06's structure": 1.74}, "valence_band_from_the_vacuum_eV": {"HSE06": -6.18, "screened hybrid": -6.5, "r²SCAN+rVV10": -5.99, "rev-vdW-DF2": -5.76, "r²SCAN+rVV10 with spin–orbit coupling": -5.83}, "static_screening_length_in_r²SCAN+rVV10_Å": 169.1, "carriers_trapped_by_the_perfect_sheet": {"about": "In the same cells and methods, the sheet with no defect was searched for a pair of holes or of electrons that traps itself, from joined atoms and broken bonds, and in HSE06 for a single carrier, from a few distortions. A positive depth means that they are lower trapped than in the band, and a negative one that the state is metastable. No barrier to trapping was calculated, and none of this was checked against a measurement.", "states": [{"carriers": "two holes", "structure_in_HSE06": "Of the host's atoms, these have drawn together: Se–Se from 3.79 to 2.39 Å. Of the host's atoms, these have drawn apart: Se–Zr from 2.69 to 3.69 Å (×2). The sheet bends by 0.3 Å across the cell.", "transition": "(+2/0)", "above_the_valence_band_eV": {"HSE06": -0.48, "screened hybrid": -0.25, "r²SCAN+rVV10": -0.73}}]}, "formation_energy_eV_per_formula_unit": {"HSE06": -4.71, "r²SCAN+rVV10": -4.49, "rev-vdW-DF2": -3.9}}, "formation_energy_when_neutral_eV": {"from fcc Pd": {"HSE06": 0.0, "r²SCAN+rVV10": 0.53, "rev-vdW-DF2": 0.4}}, "energy_released_as_the_free_neutral_atom_joins_the_sheet_eV": {"HSE06": 2.96, "r²SCAN+rVV10": 3.9, "rev-vdW-DF2": 3.62}, "charge_with_the_Fermi_level_at_mid_gap": {"HSE06": "0", "screened hybrid": "0", "r²SCAN+rVV10": "0", "rev-vdW-DF2": "0"}, "charges_stable_within_the_gap": {"HSE06": [0], "screened hybrid": [0]}, "charge_transition_levels": [{"transition": "(+2/+1)", "caution": "Some of these results are doubtful; see the notes after them.", "from_the_vacuum_eV": {"HSE06": -6.44, "screened hybrid": -6.38, "r²SCAN+rVV10": -6.56}, "above_the_valence_band_eV": {"HSE06": -0.27, "screened hybrid": 0.11, "r²SCAN+rVV10": -0.57}, "below_the_conduction_band_eV": {"HSE06": 1.47, "screened hybrid": 1.71, "r²SCAN+rVV10": 1.42}, "notes_on_the_results": {"caution": ["At the charge +2, r²SCAN+rVV10 has another shape or spin than HSE06, and rev-vdW-DF2 starts from that. At the charge +2 the carrier is lower when spread over the cell in HSE06 and r²SCAN+rVV10, where a higher state that holds it is counted. At the charge +1 the carrier is lower when spread over the cell in HSE06 and r²SCAN+rVV10, where a higher state that holds it is counted. In HSE06 the charge +1 is never the lowest (negative U)."]}}, {"transition": "(+1/0)", "caution": "Some of these results are doubtful; see the notes after them.", "from_the_vacuum_eV": {"HSE06": -6.57, "screened hybrid": -6.63, "r²SCAN+rVV10": -6.53}, "above_the_valence_band_eV": {"HSE06": -0.39, "screened hybrid": -0.13, "r²SCAN+rVV10": -0.54}, "below_the_conduction_band_eV": {"HSE06": 1.6, "screened hybrid": 1.95, "r²SCAN+rVV10": 1.38}, "notes_on_the_results": {"caution": ["The defect overlaps its images, so this value depends on the cell's size. In r²SCAN+rVV10 it moves by -0.15 eV from Γ to the zone's boundary. In HSE06 and the screened hybrid the perfect sheet's own level for trapped holes is deeper than this one or within 0.2 eV of it, so in this step the defect holds them little better, if at all. At the charge +1 the carrier is lower when spread over the cell in HSE06 and r²SCAN+rVV10, where a higher state that holds it is counted. In HSE06 the charge +1 is never the lowest (negative U)."]}}, {"transition": "(+2/0)", "caution": "Some of these results are doubtful; see the notes after them.", "from_the_vacuum_eV": {"HSE06": -6.51, "screened hybrid": -6.51, "r²SCAN+rVV10": -6.55, "r²SCAN+rVV10 with spin–orbit coupling": -6.53}, "above_the_valence_band_eV": {"HSE06": -0.33, "screened hybrid": -0.01, "r²SCAN+rVV10": -0.56, "r²SCAN+rVV10 with spin–orbit coupling": -0.7}, "below_the_conduction_band_eV": {"HSE06": 1.54, "screened hybrid": 1.83, "r²SCAN+rVV10": 1.4, "r²SCAN+rVV10 with spin–orbit coupling": 1.39}, "notes_on_the_results": {"caution": ["In HSE06 the perfect sheet's own level for trapped holes is deeper than this one or within 0.2 eV of it, so in this step the defect holds them little better, if at all. At the charge +2, r²SCAN+rVV10 has another shape or spin than HSE06, and rev-vdW-DF2 starts from that. At the charge +2 the carrier is lower when spread over the cell in HSE06 and r²SCAN+rVV10, where a higher state that holds it is counted."]}}], "agreement_of_the_methods": "HSE06, r²SCAN+rVV10 and rev-vdW-DF2 disagree on the sign of the formation energy from the elements, and span 0.53 eV, or 100% of the largest. HSE06, screened hybrid, r²SCAN+rVV10 and rev-vdW-DF2 agree on its charge at mid-gap. From the vacuum, the 3 functionals' (+2/+1) levels span 0.18 eV, or 15% of HSE06's gap. From the vacuum, the 3 functionals' (+1/0) levels span 0.10 eV, or 8% of HSE06's gap. From the vacuum, the 3 functionals' (+2/0) levels span 0.04 eV, or 3% of HSE06's gap.", "states": [{"charge": 2, "method": "HSE06", "net_spin_μB": 2, "structure": "One Pd lies 1.07 Å beyond the sheet's outer plane of atoms, in line with a site of Zr along the normal, with 3 Se at 2.47 Å and 1 Zr at 2.78 Å.", "largest_moments_μB": ["Pd -0.67", "Se -0.18", "Se -0.17", "Se -0.17"], "Bader_charges_e": ["Pd +0.20"], "one_electron_levels_in_the_gap_eV": {"HSE06": ["0.42 (×2): up, empty, 60% on Se, 30% on Pd, 11% on Zr"], "r²SCAN+rVV10 with spin–orbit coupling": []}, "charge_correction_eV": 1.71, "nearest_atoms": ["Pd 0.00 0.00 2.56", "Se 1.94 -1.12 1.52", "Se -1.94 -1.12 1.52", "Se 0.00 2.24 1.52", "Zr 0.00 0.00 -0.23"], "next_states_found": [{"higher_by_eV": {"HSE06": 0.1}, "net_spin_μB": 0, "structure": "One Pd lies 1.03 Å beyond the sheet's outer plane of atoms, in line with a site of Zr along the normal, with 3 Se at 2.44, 2.47 and 2.54 Å and 1 Zr at 2.68 Å."}]}, {"charge": 1, "method": "HSE06", "net_spin_μB": 1, "structure": "One Pd lies 1.12 Å beyond the sheet's outer plane of atoms, in line with a site of Zr along the normal, with 3 Se at 2.48 (×2) and 2.59 Å and 1 Zr at 2.75 Å.", "largest_moments_μB": ["Pd 0.53", "Se 0.11", "Se 0.10"], "Bader_charges_e": ["Pd +0.17"], "one_electron_levels_in_the_gap_eV": {"HSE06": ["0.70: down, empty, 44% on Pd, 42% on Se, 14% on Zr"]}, "charge_correction_eV": 0.46, "nearest_atoms": ["Pd 0.00 0.00 2.66", "Se 1.93 -1.12 1.59", "Se -1.93 -1.13 1.58", "Se 0.01 2.35 1.57", "Zr 0.00 0.07 -0.08"], "next_states_found": [{"higher_by_eV": {"HSE06": 0.04}, "net_spin_μB": 1, "structure": "One Pd lies 1.50 Å from the sheet's middle plane, in line with a site of Se on the sheet's far side along the normal, with 4 Se at 2.46 (×3) and 2.65 Å and 3 Zr at 2.80 Å. The sheet bends by 0.3 Å across the cell."}]}, {"charge": 0, "method": "HSE06", "net_spin_μB": 0, "structure": "One Pd lies 0.54 Å beyond the sheet's outer plane of atoms, in line with a site of Se on the sheet's far side along the normal, with 3 Se at 2.45 Å and 3 Zr at 2.93 Å. The sheet bends by 0.2 Å across the cell.", "Bader_charges_e": ["Pd -0.18"], "one_electron_levels_in_the_gap_eV": {"HSE06": [], "r²SCAN+rVV10 with spin–orbit coupling": []}, "nearest_atoms": ["Pd 0.00 0.00 2.27", "Se 2.08 1.21 1.79", "Se -0.01 -2.41 1.79", "Se -2.09 1.20 1.79", "Zr 1.88 -1.08 0.30", "Zr 0.00 2.17 0.29", "Zr -1.88 -1.09 0.29", "Se 0.00 0.00 -1.31"], "next_states_found": [{"higher_by_eV": {"HSE06": 0.54}, "net_spin_μB": 0, "structure": "One Pd lies 1.03 Å beyond the sheet's outer plane of atoms, in line with a site of Zr along the normal, with 3 Se at 2.54 Å and 1 Zr at 2.56 Å."}]}], "lowest_neutral_shapes_of_the_search": [{"method": "r²SCAN+rVV10, roughly, in the small cell", "above_the_lowest_eV": 0.0, "net_spin_μB": 0, "structure": "One Pd lies 0.49 Å beyond the sheet's outer plane of atoms, in line with a site of Se on the sheet's far side along the normal, with 3 Se at 2.45 Å and 3 Zr at 2.92 Å."}, {"method": "r²SCAN+rVV10, roughly, in the small cell", "above_the_lowest_eV": 0.56, "net_spin_μB": 0, "structure": "One Pd lies 0.96 Å beyond the sheet's outer plane of atoms, in line with a site of Zr along the normal, with 3 Se at 2.51 Å and 1 Zr at 2.56 Å."}], "run_times": ["r²SCAN+rVV10 single point in our DFT code (36 atoms): 15 s on 4 vCPUs (AMD EPYC).", "r²SCAN+rVV10 rough relaxations of the search, up to eight in turn, in our DFT code, 15 runs (37 atoms): 100 to 666 s each on 4 vCPUs (AMD EPYC 9755).", "relaxations with a learned potential, and not DFT (37 atoms): 2 s on one shared H100.", "relaxations with the learned potential PET-MAD, and not DFT (37 atoms): 97 s on 16 vCPUs (AMD EPYC).", "r²SCAN+rVV10 single point in our DFT code, 5 runs (108 to 109 atoms): 42 to 233 s each on 16 vCPUs (AMD EPYC, AMD EPYC 9755, Intel Xeon Platinum 8488C).", "r²SCAN+rVV10 relaxation in our DFT code, 11 runs (109 atoms): 175 to 459 s each on 16 vCPUs (AMD EPYC 9755, Intel Xeon 6975P-C).", "HSE06 single point in our DFT code (108 atoms): 16 s on one H200.", "HSE06 relaxation in our DFT code, 8 runs (109 atoms): 15 to 39 s each on one H100.", "HSE06 search for a lower electronic state in our DFT code, 4 runs (109 atoms): 46 to 270 s each on one H100.", "r²SCAN+rVV10 search for a lower electronic state in our DFT code, 4 runs (109 atoms): 402 to 471 s each on 16 vCPUs (AMD EPYC 9755, Intel Xeon 6975P-C).", "screened hybrid single point in our DFT code (108 atoms): 32 s on one H200.", "screened hybrid single point with a search for a lower electronic state in our DFT code, 3 runs (109 atoms): 55 to 127 s each on one H100.", "rev-vdW-DF2 single point in our DFT code (108 atoms): 57 s on 16 vCPUs (AMD EPYC).", "rev-vdW-DF2 relaxation with a search for a lower electronic state in our DFT code, 3 runs (109 atoms): 145 to 368 s each on 16 vCPUs (AMD EPYC 9755, Intel Xeon 6975P-C).", "r²SCAN+rVV10 spin–orbit single point in our DFT code (108 atoms): 15 s on one H200.", "r²SCAN+rVV10 spin–orbit single point with a search for a lower electronic state in our DFT code, 3 runs (109 atoms): 26 to 47 s each on one H100."]}